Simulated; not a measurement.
{"material": "amorphous Al₈₇Y₈Hf₅ oxide", "family": "amorphous high-κ oxides", "design": {"base": "Al", "second": "Y", "second_percent": 8, "third": "Hf", "third_percent": 5, "fourth": null, "fourth_percent": 0, "nitrogen": 0}, "nominal_atomic_percent": {"Al": 34.46, "Hf": 1.98, "O": 60.4, "Y": 3.17}, "method": "One cell of this glass, which learned potentials quenched from the melt and DFT then relaxed. One cell's values scatter about the glass's. Springs kept the hot anions from pairing. So fast a quench leaves more disorder than a real glass has, and the composition may really crystallise or unmix. VASP then calculated the cells in r²SCAN+rVV10 at one k-point, without spin. A cell counts as relaxed if no force is over 0.15 eV/Å. A learned potential proposes how the ions follow a strain or a field, and directions in which it slides are pinned. That can leave one cell's modulus a fifth too high. The moduli are Voigt's averages, an upper bound. Neighbours are counted within 1.32 times the cation's usual distance to its three nearest anions, and their means are over the cations. The mean bond length averages each kind of bond's median. The formation energy is from the elements' crystals and molecules, whose runs had their own cutoff and k-meshes, with no correction. The electrons' responses are plain r²SCAN's. The spectrum is of independent electrons on a finer mesh, with the empty bands raised by HSE06's shift. Tauc's line is fitted where α is 30,000 to 200,000 per cm, and no gap is given where it ends well below the cells' lowest transitions. The index is at 633 nm, from ε∞ in a finite field, with that spectrum's dispersion.", "check_against_measurements": {"summary": "Against measurements on dense films and bulk glasses of oxides and oxynitrides, this method's mean error, and its root-mean-square error in a change, were: density 1% low and 5% (45 cases); Young's modulus 18% low and 21% (29 cases); index 1% high and 3% (34 cases); dielectric constant κ 3% low and 37% (76 cases); Tauc gap 13% low and 23% (31 cases, and 1 with no value). Over amorphous materials of all sorts, they were 1% high and 2% for 50 bond lengths, and 1% high and 13% for 53 coordination numbers. No formation energy or thermal conductivity was compared.", "properties": {"density": {"bar": "met", "least_change_taken_as_resolved": "12%"}, "Young's modulus": {"bar": "missed, with an error in a change of 21% (23% among films), against a bar of 11% and 64% for predicting no change", "least_change_taken_as_resolved": "26%"}, "refractive index": {"bar": "missed, with an error in a change of 4.1% among films, against a bar of 3.5% and 19% for predicting no change", "least_change_taken_as_resolved": "7%"}, "dielectric constant κ": {"bar": "missed, with an error in a change of 37% (45% among films), against a bar of 15% and 90% for predicting no change", "least_change_taken_as_resolved": "57%"}, "Tauc gap": {"bar": "missed, with an error in a change of 23%, against a bar of 9% and 39% for predicting no change", "least_change_taken_as_resolved": "26%"}, "mean bond length": {"bar": "missed, with an error in a change of 2.7% among films, against a bar of 2% and 22% for predicting no change", "least_change_taken_as_resolved": "4%"}, "mean coordination number": {"bar": "missed, with an error in a change of 13% (15% among films), against a bar of 10% and 69% for predicting no change", "least_change_taken_as_resolved": "17%"}}}, "atoms_in_the_cell": {"Al": 34, "Hf": 2, "O": 61, "Y": 4}, "density_g_per_cm3": 3.667, "youngs_modulus_gpa": 128.683, "mean_coordination": 4.775, "mean_bond_length_angstrom": 1.884, "formation_energy_ev_per_atom": -3.297, "static_dielectric_constant": 8.959, "refractive_index": 1.709, "tauc_gap_ev": 5.604, "bulk_modulus_gpa": 113.422, "shear_modulus_gpa": 49.082, "electronic_dielectric_constant": 2.872, "hse06_gap_between_levels_at_gamma_ev": 5.32, "failures": [], "structure_from_the_learned_potential": {"cubic_cell_side_angstrom": 10.573, "positions_angstrom": {"Al": [[4.915, 4.461, 5.79], [2.278, 2.866, 9.99], [3.84, 0.065, 0.213], [8.546, 9.196, 5.463], [7.895, 0.794, 6.852], [4.603, 2.244, 7.938], [9.453, 2.941, 9.652], [9.902, 5.509, 10.163], [1.832, 9.786, 2.149], [5.357, 5.932, 8.585], [5.577, 3.231, 3.113], [2.055, 4.439, 4.185], [5.027, 10.065, 7.854], [4.306, 0.298, 3.42], [5.958, 3.701, 10.334], [0.172, 9.583, 7.651], [2.896, 2.436, 2.559], [2.226, 9.267, 5.253], [8.263, 3.721, 1.757], [6.298, 7.435, 6.643], [0.824, 1.346, 4.652], [2.083, 0.904, 7.638], [7.106, 6.431, 0.829], [0.401, 3.731, 2.165], [6.568, 9.64, 1.82], [0.531, 0.955, 10.404], [8.534, 2.382, 4.119], [2.302, 5.666, 9.297], [0.127, 7.809, 3.894], [9.578, 10.441, 2.604], [5.68, 9.273, 4.966], [1.867, 3.716, 6.786], [3.974, 4.879, 1.275], [1.583, 6.571, 1.613]], "Hf": [[8.407, 7.959, 8.763], [7.623, 3.736, 7.361]], "O": [[0.628, 2.692, 9.449], [3.851, 9.707, 4.698], [9.396, 10.25, 6.664], [9.451, 9.108, 3.895], [3.131, 4.396, 10.291], [7.166, 10.274, 5.451], [6.512, 0.437, 7.938], [9.438, 1.502, 0.128], [8.307, 5.106, 6.178], [6.411, 7.638, 4.785], [1.049, 8.064, 2.401], [1.456, 10.331, 4.002], [6.44, 7.978, 1.258], [4.355, 9.616, 9.37], [8.109, 10.359, 1.731], [3.882, 0.733, 7.345], [10.335, 7.901, 8.061], [5.76, 9.927, 3.305], [1.326, 7.758, 5.179], [1.321, 1.902, 6.287], [3.096, 0.651, 2.172], [7.597, 5.353, 2.086], [5.275, 2.261, 9.551], [8.085, 7.89, 6.659], [5.394, 5.887, 6.746], [1.473, 5.136, 7.876], [9.462, 3.574, 3.142], [5.164, 3.524, 1.387], [9.638, 6.577, 4.421], [6.379, 4.524, 8.776], [3.012, 9.178, 0.963], [1.694, 2.862, 1.246], [0.413, 10.553, 1.452], [7.599, 3.204, 0.181], [5.83, 4.505, 4.307], [4.436, 2.01, 3.668], [8.591, 6.687, 10.408], [9.844, 4.207, 0.786], [8.055, 2.299, 5.802], [1.498, 2.695, 3.682], [3.39, 4.199, 2.876], [3.209, 4.224, 5.609], [5.216, 8.819, 6.665], [2.858, 2.818, 8.121], [9.756, 1.121, 3.917], [5.549, 0.077, 0.799], [8.379, 9.664, 9.444], [5.581, 5.676, 0.177], [1.106, 5.282, 2.757], [9.29, 4.588, 8.759], [8.436, 2.11, 8.294], [3.301, 6.495, 1.407], [5.591, 3.153, 6.78], [0.806, 4.476, 5.482], [7.238, 2.62, 2.924], [6.423, 7.355, 8.573], [2.568, 1.125, 10.191], [0.973, 6.193, 10.483], [1.706, 9.868, 6.783], [0.741, 0.18, 8.799], [3.749, 6.587, 8.962]], "Y": [[7.617, 5.914, 4.222], [10.389, 6.078, 6.468], [7.347, 0.888, 10.126], [4.475, 7.854, 0.082]]}}, "structure_relaxed_by_dft": {"cubic_cell_side_angstrom": 10.568, "positions_angstrom": {"Al": [[4.915, 4.458, 5.786], [2.28, 2.869, 9.974], [3.832, 0.064, 0.213], [8.54, 9.186, 5.458], [7.888, 0.789, 6.844], [4.599, 2.246, 7.936], [9.45, 2.943, 9.643], [9.9, 5.511, 10.149], [1.83, 9.779, 2.151], [5.351, 5.927, 8.584], [5.57, 3.233, 3.11], [2.054, 4.431, 4.182], [5.023, 10.061, 7.851], [4.304, 0.297, 3.42], [5.954, 3.699, 10.327], [0.169, 9.572, 7.661], [2.894, 2.433, 2.554], [2.23, 9.257, 5.257], [8.263, 3.715, 1.751], [6.3, 7.425, 6.641], [0.831, 1.344, 4.657], [2.078, 0.899, 7.648], [7.103, 6.426, 0.822], [0.404, 3.727, 2.155], [6.567, 9.639, 1.821], [0.534, 0.961, 10.405], [8.53, 2.369, 4.111], [2.296, 5.672, 9.292], [0.126, 7.804, 3.889], [9.575, 10.438, 2.604], [5.677, 9.266, 4.964], [1.864, 3.715, 6.785], [3.972, 4.88, 1.278], [1.584, 6.571, 1.614]], "Hf": [[8.401, 7.953, 8.754], [7.622, 3.726, 7.36]], "O": [[0.63, 2.69, 9.432], [3.853, 9.698, 4.701], [9.391, 10.24, 6.664], [9.447, 9.105, 3.893], [3.119, 4.401, 10.293], [7.163, 10.267, 5.447], [6.504, 0.445, 7.932], [9.439, 1.515, 0.139], [8.291, 5.11, 6.182], [6.408, 7.631, 4.783], [1.039, 8.06, 2.395], [1.465, 10.325, 4.0], [6.445, 7.976, 1.259], [4.343, 9.609, 9.362], [8.103, 10.367, 1.732], [3.874, 0.735, 7.346], [10.328, 7.887, 8.054], [5.757, 9.921, 3.303], [1.326, 7.752, 5.171], [1.321, 1.905, 6.295], [3.096, 0.652, 2.166], [7.595, 5.347, 2.079], [5.261, 2.262, 9.553], [8.083, 7.882, 6.654], [5.384, 5.883, 6.745], [1.459, 5.127, 7.88], [9.465, 3.553, 3.125], [5.166, 3.53, 1.388], [9.625, 6.578, 4.414], [6.368, 4.516, 8.768], [3.003, 9.172, 0.962], [1.686, 2.849, 1.237], [0.414, 10.551, 1.454], [7.597, 3.209, 0.175], [5.822, 4.505, 4.302], [4.435, 2.009, 3.667], [8.581, 6.676, 10.396], [9.843, 4.206, 0.775], [8.055, 2.296, 5.797], [1.502, 2.688, 3.682], [3.387, 4.194, 2.873], [3.206, 4.227, 5.605], [5.222, 8.815, 6.666], [2.867, 2.838, 8.115], [9.76, 1.116, 3.918], [5.541, 0.073, 0.798], [8.381, 9.662, 9.434], [5.58, 5.673, 0.171], [1.106, 5.279, 2.751], [9.275, 4.585, 8.752], [8.435, 2.103, 8.294], [3.304, 6.497, 1.416], [5.587, 3.146, 6.774], [0.802, 4.463, 5.476], [7.233, 2.625, 2.922], [6.42, 7.35, 8.572], [2.574, 1.128, 10.169], [0.974, 6.2, 10.479], [1.699, 9.863, 6.784], [0.737, 0.17, 8.81], [3.743, 6.584, 8.956]], "Y": [[7.61, 5.908, 4.216], [10.379, 6.068, 6.46], [7.349, 0.892, 10.124], [4.475, 7.855, 0.08]]}}, "run_times": ["melt and quench on the learned potential PET-MAD-S 1.6 (with VASP's single points, to correct its pressure), 6 runs (101 atoms): 5,265 to 5,529 s each on 4 vCPUs (AMD EPYC).", "r²SCAN+rVV10 relaxation in VASP, 6 runs (101 atoms): 196 to 526 s each on 16 vCPUs (AMD EPYC, Intel Xeon).", "r²SCAN response to a field in VASP, 4 runs (101 atoms): 630 to 1,263 s each on 16 vCPUs (AMD EPYC, Intel Xeon).", "r²SCAN+rVV10 force constants in VASP, 4 runs (101 atoms): 474 to 928 s each on 16 vCPUs (AMD EPYC, Intel Xeon).", "r²SCAN+rVV10 elastic constants in VASP, 6 runs (101 atoms): 639 to 955 s each on 16 vCPUs (AMD EPYC).", "HSE06 levels in VASP, 4 runs (101 atoms): 120 to 206 s each on 16 vCPUs (AMD EPYC, Intel Xeon).", "r²SCAN optical spectrum in VASP, 4 runs (101 atoms): 358 to 676 s each on 16 vCPUs (AMD EPYC, Intel Xeon)."]}